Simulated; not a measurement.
{"material": "amorphous As₃₂Si₂₅Te₄₃", "family": "selector and phase-change alloys", "design": {"base": "Te", "second": "Si", "second_percent": 25, "third": "As", "third_percent": 32, "fourth": null, "fourth_percent": 0}, "nominal_atomic_percent": {"As": 32.0, "Si": 25.0, "Te": 43.0}, "method": "One cell of this glass, which learned potentials quenched from the melt and DFT then relaxed. One cell's values scatter about the glass's. The melts were cooled under a load, which was chosen to bring six trial glasses near their measured densities. So fast a quench leaves more disorder than a real glass has, and the composition may really crystallise or unmix. VASP then calculated the cells in r²SCAN+rVV10 at one k-point, without spin. A learned potential proposes how the ions follow a strain or a field, and directions in which it slides are pinned. That can leave one cell's modulus a fifth too high. The moduli are Voigt's averages, an upper bound. Neighbours are counted within 0.4 Å of the sum of their covalent radii but not across four-membered rings, and their means are over the atoms. The mean bond length averages each kind of bond's median. The formation energy is from the elements' crystals and molecules, with no correction. The electrons' responses are plain r²SCAN's. The spectrum is of independent electrons on a finer mesh, with the empty bands raised by HSE06's shift. Tauc's line is fitted where α is 100,000 to 400,000 per cm. The index is at 1550 nm, from that spectrum alone. The index leaves out the defects' absorption, below the Tauc gap or under 0.25 eV in r²SCAN. A nearly gapless cell's index can be a fifth from the others'.", "check_against_measurements": {"summary": "Against measurements on chalcogenide films and glasses, this method's mean error, and its root-mean-square error in a change, were: density 3% low and 4% (32 cases, and 1 with no value); Young's modulus 14% low and 20% (32 cases); index 7% high and 11% (18 cases); dielectric constant κ 4% high and 24% (8 cases, and 2 with no value); Tauc gap 22% low and 29% (27 cases). Over amorphous materials of all sorts, they were 1% high and 2% for 50 bond lengths, and 1% high and 13% for 53 coordination numbers. Between like materials the Tauc gap did no better than predicting no change. There were too few cases to judge dielectric constant κ. No formation energy or thermal conductivity was compared.", "properties": {"density": {"bar": "met", "least_change_taken_as_resolved": "10%"}, "Young's modulus": {"bar": "missed, with an error in a change of 20%, against a bar of 13% and 44% for predicting no change", "least_change_taken_as_resolved": "22%"}, "refractive index": {"bar": "missed, with an error in a change of 11%, against a bar of 3.5% and 22% for predicting no change", "least_change_taken_as_resolved": "13%"}, "mean bond length": {"bar": "missed, with an error in a change of 2.7% among films, against a bar of 2% and 22% for predicting no change", "least_change_taken_as_resolved": "4%"}, "mean coordination number": {"bar": "missed, with an error in a change of 13% (15% among films), against a bar of 10% and 69% for predicting no change", "least_change_taken_as_resolved": "17%"}}, "failed": {"Tauc gap, between like materials": "an error in a change of 29%, against a bar of 9% and 24% for predicting no change"}}, "atoms_in_the_cell": {"As": 32, "Si": 25, "Te": 43}, "density_g_per_cm3": 4.542, "youngs_modulus_gpa": 24.423, "mean_coordination": 2.86, "mean_bond_length_angstrom": 2.524, "formation_energy_ev_per_atom": 0.047, "static_dielectric_constant": 14.015, "refractive_index": 3.496, "tauc_gap_ev": 0.986, "bulk_modulus_gpa": 18.267, "shear_modulus_gpa": 9.562, "electronic_dielectric_constant": 10.606, "hse06_gap_between_levels_at_gamma_ev": 1.219, "failures": [], "structure_from_the_learned_potential": {"cubic_cell_side_angstrom": 14.552, "positions_angstrom": {"As": [[2.746, 6.315, 8.437], [13.961, 9.179, 10.16], [1.383, 4.297, 11.811], [6.606, 10.01, 11.933], [2.464, 3.205, 5.888], [8.835, 4.287, 4.173], [0.847, 5.108, 0.526], [0.459, 8.018, 7.388], [12.546, 8.518, 13.523], [1.894, 1.017, 0.964], [3.641, 2.254, 14.312], [1.267, 1.81, 11.69], [5.713, 3.33, 3.192], [8.679, 8.239, 13.65], [0.106, 1.233, 13.782], [10.758, 7.422, 3.051], [11.419, 1.439, 4.902], [9.818, 3.884, 7.985], [0.532, 11.42, 5.638], [4.815, 2.525, 5.431], [4.257, 13.508, 11.992], [11.177, 4.926, 4.758], [5.144, 6.178, 7.648], [8.901, 10.352, 0.445], [2.035, 9.433, 6.046], [5.79, 13.453, 14.005], [6.107, 0.943, 2.569], [2.323, 12.478, 4.345], [2.936, 13.35, 0.943], [4.869, 12.191, 6.785], [11.725, 3.326, 6.53], [7.86, 0.894, 6.17]], "Si": [[3.007, 10.908, 7.699], [6.72, 9.914, 1.354], [8.172, 4.64, 6.408], [5.658, 2.682, 8.974], [5.192, 11.559, 10.788], [12.091, 6.42, 14.436], [2.266, 2.51, 8.172], [8.687, 8.001, 4.119], [5.673, 1.174, 0.257], [8.336, 11.364, 12.904], [9.009, 1.687, 8.097], [4.013, 3.798, 1.535], [13.844, 5.384, 11.398], [9.159, 1.938, 4.447], [5.914, 3.982, 6.989], [10.563, 8.712, 12.214], [2.396, 6.9, 0.362], [14.13, 7.695, 11.937], [2.377, 5.53, 6.24], [13.935, 1.114, 10.435], [2.55, 4.313, 9.72], [12.466, 7.66, 9.266], [8.516, 0.95, 2.432], [1.232, 12.363, 2.279], [14.494, 13.509, 13.181]], "Te": [[1.351, 0.304, 4.492], [11.795, 11.103, 7.817], [12.183, 12.558, 5.514], [1.182, 12.617, 7.853], [5.022, 9.662, 14.02], [4.664, 5.829, 0.153], [4.312, 6.697, 5.189], [10.163, 7.234, 10.23], [4.839, 4.206, 10.794], [6.733, 7.641, 2.537], [7.603, 1.663, 10.139], [13.793, 13.876, 2.482], [9.472, 2.587, 0.705], [0.176, 6.299, 5.322], [12.317, 8.545, 6.817], [11.593, 1.738, 10.975], [12.331, 3.197, 3.145], [9.047, 10.439, 4.433], [8.087, 13.82, 12.849], [12.116, 4.388, 12.961], [9.365, 13.252, 6.358], [4.015, 0.772, 8.606], [7.15, 2.944, 13.773], [13.581, 6.394, 1.906], [9.687, 6.432, 0.751], [3.477, 9.882, 9.948], [10.834, 0.045, 8.684], [13.379, 5.301, 8.927], [0.431, 10.163, 1.348], [10.437, 11.143, 11.548], [14.022, 13.133, 10.761], [14.455, 1.627, 8.024], [6.585, 12.282, 8.798], [2.638, 8.561, 2.24], [12.803, 12.369, 0.063], [8.401, 7.2, 6.508], [5.645, 11.677, 2.839], [1.99, 8.005, 12.679], [9.552, 13.312, 2.286], [1.849, 4.15, 2.74], [2.251, 12.163, 13.257], [5.844, 10.255, 5.239], [11.586, 9.904, 3.293]]}}, "structure_relaxed_by_dft": {"cubic_cell_side_angstrom": 14.642, "positions_angstrom": {"As": [[2.761, 6.314, 8.5], [13.945, 9.304, 10.312], [1.421, 4.333, 11.848], [6.624, 10.135, 12.015], [2.407, 3.196, 5.902], [8.841, 4.214, 4.261], [0.821, 5.133, 0.565], [0.461, 8.165, 7.576], [12.627, 8.537, 13.624], [1.894, 1.046, 0.932], [3.729, 2.225, 14.404], [1.322, 1.853, 11.718], [5.747, 3.35, 3.264], [8.714, 8.207, 13.646], [0.149, 1.261, 13.809], [10.797, 7.474, 2.991], [11.566, 1.6, 5.264], [9.734, 3.937, 8.148], [0.589, 11.35, 5.538], [4.772, 2.492, 5.466], [4.419, 13.727, 12.13], [11.121, 5.066, 4.814], [5.176, 6.146, 7.805], [8.918, 10.215, 0.443], [2.12, 9.509, 6.24], [5.842, 13.529, 14.212], [6.209, 0.941, 2.702], [2.481, 12.314, 4.295], [3.017, 13.489, 0.942], [4.907, 12.261, 6.814], [11.709, 3.626, 6.719], [7.91, 0.806, 6.282]], "Si": [[2.964, 11.133, 7.806], [6.719, 9.821, 1.333], [8.125, 4.61, 6.476], [5.697, 2.604, 9.021], [5.255, 11.767, 10.897], [12.155, 6.425, 14.516], [2.265, 2.53, 8.194], [8.679, 7.926, 4.06], [5.744, 1.149, 0.374], [8.384, 11.378, 13.064], [9.087, 1.66, 8.169], [4.058, 3.775, 1.548], [13.966, 5.435, 11.461], [9.3, 1.894, 4.652], [5.884, 3.942, 7.065], [10.656, 8.74, 12.296], [2.358, 6.943, 0.382], [14.203, 7.741, 12.024], [2.368, 5.536, 6.289], [14.067, 1.178, 10.453], [2.591, 4.311, 9.763], [12.502, 7.786, 9.324], [8.635, 1.033, 2.577], [1.359, 12.341, 2.22], [0.053, 13.628, 13.147]], "Te": [[1.716, 0.137, 4.393], [11.954, 11.357, 7.687], [11.38, 13.1, 4.477], [1.12, 12.836, 7.63], [5.021, 9.666, 14.068], [4.616, 5.828, 0.132], [4.407, 6.645, 5.313], [10.235, 7.262, 10.313], [4.856, 4.084, 10.872], [6.694, 7.53, 2.509], [7.613, 1.529, 10.196], [14.096, 13.981, 2.476], [9.576, 2.623, 0.821], [0.22, 6.484, 5.414], [12.459, 8.803, 6.903], [11.699, 1.796, 10.99], [12.467, 3.289, 3.396], [8.996, 10.375, 4.452], [8.258, 13.868, 13.251], [12.25, 4.405, 13.025], [9.397, 13.146, 6.55], [3.998, 0.738, 8.568], [7.226, 2.933, 13.994], [13.572, 6.305, 1.971], [9.721, 6.416, 0.728], [3.321, 10.31, 10.161], [10.95, 0.049, 8.786], [13.499, 5.439, 8.994], [0.445, 10.248, 1.131], [10.432, 11.167, 11.614], [14.206, 13.27, 10.702], [14.515, 1.78, 8.041], [6.637, 12.268, 8.827], [2.577, 8.616, 2.248], [13.076, 12.452, 0.015], [8.441, 7.178, 6.483], [5.665, 11.625, 2.81], [1.99, 8.003, 12.743], [9.803, 13.463, 2.146], [1.912, 4.213, 2.759], [2.389, 12.33, 13.33], [5.773, 10.253, 5.246], [11.515, 10.056, 3.213]]}}, "run_times": ["melt and quench on a learned NEP in LAMMPS, and an anneal on PET-MAD-S 1.6, 6 runs (100 atoms): 739 to 815 s each on 4 vCPUs (Intel Xeon).", "r²SCAN+rVV10 relaxation in VASP, 6 runs (100 atoms): 277 to 886 s each on 16 vCPUs (AMD EPYC, Intel Xeon).", "r²SCAN response to a field in VASP, 3 runs (100 atoms): 1,249 to 1,988 s each on 16 vCPUs (AMD EPYC, Intel Xeon).", "r²SCAN+rVV10 force constants in VASP, 3 runs (100 atoms): 402 to 629 s each on 16 vCPUs (AMD EPYC, Intel Xeon).", "r²SCAN+rVV10 elastic constants in VASP, 6 runs (100 atoms): 653 to 1,799 s each on 16 vCPUs (AMD EPYC, Intel Xeon).", "HSE06 levels in VASP, 4 runs (100 atoms): 135 to 194 s each on 16 vCPUs (AMD EPYC, Intel Xeon).", "r²SCAN optical spectrum in VASP, 4 runs (100 atoms): 382 to 686 s each on 16 vCPUs (AMD EPYC, Intel Xeon).", "r²SCAN response to a field in VASP, with no result: 66 s on 16 vCPUs (AMD EPYC)."]}